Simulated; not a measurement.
{"formula": "C13H16O2", "space_group": "P2_1", "property": "orbital make-up of the electronic states", "method": {"name": "r²SCAN+rVV10, with Löwdin's projections of the states", "program": "our DFT code", "known_error": "In our tests on 61 crystals, our DFT code and VASP agreed within 0.05 eV on a centre and 1 point on a share nine times in ten, but another choice of orbitals often changes a share by 10 to 60% of itself, and typically moves a centre by 0.1 eV, or by 0.3 for an early metal's d and 0.7 for a metal's p."}, "notes": ["Our DFT code projects the states on free atoms' orbitals, made orthogonal by Löwdin's method, and our own script averages over energy, so counts and shares are approximate.", "A shell's centre is the mean energy of the middle 80% of its filled states, over all its element's atoms, and its marks are the means around their 10% and 90% points. Its count includes its share of the bonds, so a formally empty shell has one too.", "What a shell has below the lowest energy that is counted, as in the 2s bands of N, O and F, is left out, so its count can be short.", "Energies are from the valence-band top, and states are counted down to −12 eV. A shell may have gaps between its marks, so its centre is a mean and needn't be a level. Weight in a distant band can pull a mark far out, and the centre too.", "The shares of the highest filled and the lowest empty state are means over any states that are degenerate with them. Those within 0.3 eV can differ, since a flatter band nearby can outweigh that state.", "The rest of the states lies in shells that aren't named, such as most elements' outer s, or in no orbital, as between the atoms.", "The remaining notes are on the crystal's structure and ground state.", "In a crystal of molecules, the gap in r²SCAN+rVV10 was typically 35 to 45% narrower than by G₀W₀ in our tests."], "values": {"filled_shells": {"C 2p": {"electrons_per_atom": 2.8, "centre_eV": -4.64, "lower_mark_eV": -8.9, "upper_mark_eV": -1.6}, "H 1s": {"electrons_per_atom": 0.7, "centre_eV": -5.11, "lower_mark_eV": -9.9, "upper_mark_eV": -2.1}, "O 2p": {"electrons_per_atom": 4.5, "centre_eV": -3.21, "lower_mark_eV": -7.4, "upper_mark_eV": -0.2}}, "shares_within_0.3_eV_of_the_valence_band_top_percent": {"O 2p": 62, "C 2p": 31, "H 1s": 3, "the rest": 4}, "shares_within_0.3_eV_of_the_conduction_band_bottom_percent": {"C 2p": 73, "O 2p": 20, "H 1s": 3, "the rest": 4}, "shares_of_the_highest_filled_state_percent": {"O 2p": 61, "C 2p": 33, "H 1s": 4, "the rest": 3}, "shares_of_the_lowest_empty_state_percent": {"C 2p": 71, "O 2p": 20, "H 1s": 4, "the rest": 5}}, "structure": {"cell": {"a": 6.62, "b": 11.864, "c": 6.825, "beta": 109.35}, "sites": [["C", "2a", 0.0098, 0, 0.2537], ["C", "2a", 0.0217, 0.9708, 0.0499], ["C", "2a", 0.1171, 0.5132, 0.126], ["C", "2a", 0.1594, 0.584, 0.7385], ["C", "2a", 0.2261, 0.6632, 0.9244], ["C", "2a", 0.2869, 0.5957, 0.13], ["C", "2a", 0.3199, 0.3028, 0.5355], ["C", "2a", 0.3473, 0.6793, 0.3117], ["C", "2a", 0.3479, 0.1428, 0.8093], ["C", "2a", 0.3779, 0.1852, 0.0293], ["C", "2a", 0.4079, 0.7448, 0.9269], ["C", "2a", 0.4593, 0.2377, 0.7199], ["C", "2a", 0.4914, 0.0392, 0.8279], ["H", "2a", 0.0871, 0.7155, 0.9181], ["H", "2a", 0.1461, 0.9113, 0.0494], ["H", "2a", 0.0998, 0.63, 0.5918], ["H", "2a", 0.1088, 0.4852, 0.2751], ["H", "2a", 0.1819, 0.1279, 0.7145], ["H", "2a", 0.1819, 0.3394, 0.5659], ["H", "2a", 0.2235, 0.7407, 0.3101], ["H", "2a", 0.2574, 0.2476, 0.0322], ["H", "2a", 0.296, 0.5334, 0.7319], ["H", "2a", 0.2616, 0.2473, 0.4007], ["H", "2a", 0.3609, 0.7995, 0.7902], ["H", "2a", 0.3946, 0.633, 0.4587], ["H", "2a", 0.3762, 0.1167, 0.1356], ["H", "2a", 0.4133, 0.3702, 0.4974], ["H", "2a", 0.4479, 0.9924, 0.6822], ["H", "2a", 0.4866, 0.9814, 0.9504], ["O", "2a", 0.1261, 0.9547, 0.413], ["O", "2a", 0.4538, 0.8151, 0.1078]], "relaxed_in": "r²SCAN+rVV10", "starting_structure": "a measured one from the Crystallography Open Database"}, "ground_state": {"method": "r²SCAN+rVV10", "program": "our DFT code", "energy_above_hull_meV_per_atom": 154, "magnetic_order": "none"}, "notes_on_the_results": {"notes": ["The remaining notes are on the crystal's structure and ground state.", "Its volume ends 8% smaller than in the measured structure from which it began. The calculation leaves out thermal and zero-point expansion."]}, "run_times": {"this_property": ["Our DFT code, r²SCAN+rVV10 single point with density of states (62 atoms, 48 k-points, 405-point k-mesh for the density of states): 3.8 min on 16 vCPUs (Intel Xeon)."]}}